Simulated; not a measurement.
{"molecule": "BiBr", "what": "The cross section and rate for the ionisation of bismuth monobromide by electrons, with its polarisability, in the gas", "formula": "BiBr", "about": "Each species is calculated as one molecule in vacuum, in its lowest form found. Molecules are chosen to fill series, and some have never been made.", "series": ["The ions of MBr, in the gas", "The ions of BiX, in the gas", "The ions of BiBrₙ, in the gas"], "method": {"structure": "The lowest form found of the neutral, a triplet, from starts that the learned potential OrbMol-v2 proposed. It was relaxed in ωB97X-D3(BJ), in PySCF.", "cross_section": "The binary-encounter-Bethe (BEB) model of Kim and Rudd (Phys. Rev. A 50, 3954), a formula with no fitted constant, on the binding and kinetic energies of Hartree–Fock orbitals from PySCF 2.15.1. Those are in def2-TZVP. The level with the largest share (92%) of the orbital that ωB97X-D3(BJ)'s ion lacks is moved to ωB97M-V's vertical ionisation energy, as is any that lies above that, and the others keep Hartree–Fock's energies, which are often too deep. The rates depend strongly on those levels, so they're rougher than the peak. It's the total over all the ions that a collision gives, but leaves out excitation followed by autoionisation. Orbitals of like energies are listed together. Atoms beyond Ne have that basis uncontracted, and SBKJC core potentials, after Huo and Kim (Chem. Phys. Lett. 319, 576). Ionisation from those cores is left out.", "on_G₀W₀'s_levels": "The same sum, on ωB97X-D3(BJ)'s orbitals in that basis, with their binding energies from PySCF's G₀W₀ (density-fitted, by analytic continuation), and with no level moved. Each estimates a band of the photoelectron spectrum, without spin–orbit coupling, though beyond about 20 eV a real band often breaks up into satellites. Levels that DFT puts deeper than 40 eV only keep DFT's energies, and are marked so. A level's make-up is Löwdin's, in the free atoms' orbitals. Each spin has levels of its own, which only roughly stand for the ion's multiplets.", "dipole_and_polarisability": "ωB97M-V without its VV10 term, in PySCF, with all electrons in x2c-TZVPPall and diffuse functions. The polarisability is the electronic part alone, from the dipole in small static fields."}, "checks_against_measurements": ["On 13 measured peak cross sections of main-group molecules (etchants, CO2 and halides of Si, Ga, Ge and Sn), BEB on Hartree–Fock's levels is off by a mean of 1.54 Å² (20.6%), and it misses the limits that were set beforehand (20% in values, 50% in their differences, and 85% of those with the right sign). Its mean signed error is -9.8%, and its largest is 3.71 Å². Its differences between related molecules are 38% off, and 10 of the 11 that are clearly not zero have the right sign. On those 13, BEB on G₀W₀'s levels is off by 22.7%, and misses the limits too. On 7 more (alcohols, oxides of nitrogen and C2H2), which are too few to judge, the two are off by 12.5% and 20.6%, or 16.1% and 19.5% with a rough value for SiMe4.", "The rates, and the cross sections away from the peak, aren't checked.", "On 240 measured photoelectron bands up to 20 eV, of 50 small closed-shell molecules with no metal (matched in order), G₀W₀ is off by a mean of 0.24 eV (1.6%) and at most 1.0 eV, which passes the limit of 3% that was set beforehand. On 58 measured first bands of closed shells, many with heavy atoms, G₀W₀ is off by a mean of 0.15 eV (1.3%) and at most 0.5 eV, which passes the limit of 3% that was set beforehand. Radicals' aren't checked.", "On 16 measured polarisabilities (of hydrides, halides, three metallocenes and OsO4), ωB97M-V is off by a mean of 0.31 Å³ (3.6%), which passes the limit of 6% that was set beforehand, as do its trends. It had no case like this one, so this counts as unchecked."], "vertical_ionisation_energy_eV": {"ωB97M-V": 8.07, "PBE0-D3(BJ)": 8.07, "r²SCAN-D4": 8.1, "B2GP-PLYP-D3(BJ)": 7.99, "CCSD(T)": 8.01}, "Hartree–Fock_orbitals_[binding_eV,kinetic_eV,electrons]": [[8.6, 11.9, 2, "moved to the ionisation energy"], [11.0, 16.8, 2], [11.4, 15.9, 1], [11.7, 15.5, 3], [17.8, 10.2, 1], [21.3, 9.8, 1], [27.5, 12.4, 2]], "BEB_cross_section_Å²": {"10 eV": 0.724, "12 eV": 1.64, "15 eV": 3.59, "20 eV": 5.94, "30 eV": 8.4, "50 eV": 9.58, "70 eV": 9.28, "100 eV": 8.38, "200 eV": 5.99, "500 eV": 3.24, "1000 eV": 1.9}, "its_peak": {"eV": 52, "Å²": 9.58}, "BEB_rate_coefficient_for_Maxwellian_electrons_m³_per_s": {"kT = 2 eV": {"value": 8.8e-16, "with_the_methods'_highest_and_lowest_ionisation_energies": [8.6e-16, 9.2e-16]}, "kT = 3 eV": {"value": 5.1e-15, "with_the_methods'_highest_and_lowest_ionisation_energies": [5e-15, 5.2e-15]}, "kT = 5 eV": {"value": 2.4e-14, "with_the_methods'_highest_and_lowest_ionisation_energies": [2.4e-14, 2.5e-14]}, "kT = 10 eV": {"value": 9.4e-14, "with_the_methods'_highest_and_lowest_ionisation_energies": [9.3e-14, 9.5e-14]}}, "on_G₀W₀'s_levels": {"G₀W₀_levels_[binding_eV,kinetic_eV,electrons,make-up]": [[8.4, 11.9, 2, "82% Bi 6p"], [10.6, 16.7, 2, "93% Br 4p"], [11.1, 15.9, 3, "77% Br 4p"], [11.6, 16.1, 1, "67% Br 4p, 24% Bi 6p"], [17.3, 10.2, 1, "82% Bi 6s"], [19.1, 10.2, 1, "83% Bi 6s"], [23.7, 12.6, 2, "86% Br 4s"]], "BEB_cross_section_Å²": {"10 eV": 0.564, "12 eV": 1.66, "15 eV": 3.69, "20 eV": 6.12, "30 eV": 8.76, "50 eV": 9.98, "70 eV": 9.66, "100 eV": 8.71, "200 eV": 6.21, "500 eV": 3.36, "1000 eV": 1.97}, "its_peak": {"eV": 51, "Å²": 9.98}, "BEB_rate_coefficient_for_Maxwellian_electrons_m³_per_s": {"kT = 2 eV": 8.1e-16, "kT = 3 eV": 5e-15, "kT = 5 eV": 2.4e-14, "kT = 10 eV": 9.7e-14}, "agreement": "Its first level, at 8.36 eV, is 1% above ωB97M-V's vertical ionisation energy without its spin–orbit shift. Its peak is 4% above that on Hartree–Fock's levels, and its rate at kT = 3 eV is 2% below theirs."}, "in_ωB97M-V": {"dipole_moment_D": 2.76, "mean_polarisability_Å³": 10.4}, "atoms_in_ωB97X-D3(BJ)_Å": "Bi 0.000 0.000 0.000; Br -2.381 -0.674 0.627", "run_times": ["ωB97X-D3(BJ) relaxations of a neutral species, with its vibrations, and its single points in four functionals and with spin–orbit coupling, and its ions at that structure, its Hartree–Fock orbitals and its dipole in small fields, in PySCF (2 atoms): 309 s on 4 vCPUs (AMD EPYC).", "ωB97X-D3(BJ) single points of a neutral and its cation, with the neutral's Hartree–Fock orbitals and G0W0 levels, in PySCF (2 atoms): 32 s on 4 vCPUs (AMD EPYC)."]}